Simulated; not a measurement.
{"property": "adsorption energy", "adsorbate": "O", "adsorbate_name": "oxygen atom", "adsorbate_formula": "O", "surface": "Cu(100), with half a layer of Cl in fourfold hollows (c(2×2))", "series": ["Adsorption of single atoms on Cu(100), with half a layer of Cl in fourfold hollows (c(2×2)), changing the element", "Adsorption of OHx on Cu(100), with half a layer of Cl in fourfold hollows (c(2×2)), changing the number of H"], "definition": "The energy of the slab with one adsorbate, less those of the relaxed clean slab and the free adsorbate, so that a negative one means binding. It has no zero-point, thermal or spin–orbit term.", "method": "Plane-wave PAW DFT, with a dipole correction and Gaussian smearing of 0.2 eV, extrapolated to none. r²SCAN+rVV10 relaxed the slabs at a cutoff of 570 eV with a shifted 2×2 mesh, and their energies are single points with a shifted 4×4 mesh. rev-vdW-DF2, vdW-DF2 and RPBE each relaxed the lowest structure and its references again, with no search of its own (so a looser form may be lower in it) and with the slab scaled to its own lattice, at 510 eV (570 for vdW-DF2). The free adsorbate is in a box, at Γ with 0.01 eV of smearing. The DFT code's cutoffs are the middle of a smooth edge, and its single points have its search for lower electronic states. The slab's runs have no spin, and that with the adsorbate was tested for a magnetic state.", "slab": "The slab was cut from the bulk crystal, with 4 atomic layers. The lowest 2 are held at the bulk's places. Its cell has 64 Cu and 8 Cl, and one adsorbate on one side, which is 0.99 per nm².", "search": "The learned potential PET-MAD with D3 and another learned potential proposed poses from 128 starts and 8 further moves. DFT took a few steps in 5 trials, and went on to relax 1. The search didn't look for reactions with the surface or for sites beneath it, which may lie lower. Starts were put in contact, so a barrier may lie between the gas and a structure here.", "known_errors": "This sort of face wasn't checked against measurements. On others r²SCAN+rVV10 mostly bound small adsorbates too strongly, with mean errors of 23% for atoms, radicals and CO on bare metals, 31% for other molecules there and 41% on bare conducting compounds. Against the RPA on its own structures, on Cu, Ru, Mo and TiN, r²SCAN+rVV10 bound molecules more strongly by 0.42 eV on average (44%, in 38 cases), and atoms and radicals by 0.45 eV (12%, in 17). rev-vdW-DF2 did so by 21% and 13%. In 70 random cases, two searches that were at least as thorough as this one differed by over 0.05 eV in five (by up to 1.2 eV, or about 50%), and in a sixth only one of them found a minimum with the molecule whole. So a lower structure is missed in a few per cent or more. In 25 cases, 1.3 to 2 times the area moved the energy by 0.02 eV on average (1%), and 0.19 at most. On ten metallic faces two more held layers moved CO's and O's energies by 0.06 eV on average (2%), and by 0.13 at most.", "adsorption_energy_eV": {"r²SCAN+rVV10": -3.9, "rev-vdW-DF2": -4.04, "vdW-DF2": -3.84, "RPBE": -3.39}, "the_same_from_half_of_O2_eV": {"r²SCAN+rVV10": -1.07, "rev-vdW-DF2": -0.96, "vdW-DF2": -1.14, "RPBE": -0.49}, "in_r²SCAN+rVV10": {"geometry": {"about": "A bond here is a distance within 0.4 Å of the sum of two covalent radii, or 0.3 Å with H.", "binding": "It is bonded to 5 Cu of the surface.", "bonds_to_the_surface": {"adsorbate O to surface Cu (which had 2 Cl among its neighbours)": {"ang": [1.94, 1.94, 1.94, 1.94], "bond_index_ICOBI": [0.18, 0.18, 0.18, 0.18]}, "adsorbate O to surface Cu": {"ang": [2.08], "bond_index_ICOBI": [0.17]}}, "height_of_its_lowest_O_over_the_outermost_Cl_ang": -1.4, "largest_move_in_the_slab_but_for_H_ang": {"Cl": 0.25}, "shortest_distance_to_its_periodic_images_ang": 10.07}, "parts_of_the_energy_eV": {"straining_the_slab": 0.6, "joining_the_two_in_those_shapes": -4.5}, "rVV10's_term_within_the_whole_eV": -0.14, "bader_charges_e": {"net_on_the_adsorbate's_atoms": -1.12, "at_its_closest_bonds_before_and_after": {"surface Cu (which had 2 Cl among its neighbours)": [0.26, 0.41], "surface Cu": [0.01, 0.19]}}, "work_function_clean_and_covered_eV": [5.36, 5.65], "d_band_centre_of_the_clean_site_from_the_fermi_level_eV": {"Cu": -2.6}, "moments_muB": {"free_adsorbate": 2.0, "clean_slab": 0.0, "slab_with_the_adsorbate": 0.0, "of_which_on_the_adsorbate_by_hirshfeld": 0.0}, "vibrations": {"about": "Harmonic and unscaled. The slab is fixed but for atoms bonded to the adsorbate (unless 6.5 or more times as heavy as their partner), so some modes are partly the slab's. The zero-point change is with all of it fixed. The adsorbed list has only modes with over 12% of their kinetic energy on the adsorbate. Modes against the surface are rough, and those under 100 cm⁻¹ aren't listed.", "adsorbed_per_cm": [526, 526], "change_of_zero_point_energy_on_adsorption_eV": 0.08}, "structure": {"about": "In Å, from the slab's nearest atom, with z along the outward normal.", "cell_ang": [[10.07, 0.0, 0.0], [0.0, 10.07, 0.0], [0.0, 0.0, 24.0]], "adsorbate": ["O 1.36 1.35 0.27"], "nearest_atoms_of_the_slab": ["Cu 0.00 0.00 0.00", "Cu 0.00 2.71 0.00", "Cu 2.71 0.00 0.00", "Cu 2.71 2.71 0.00", "Cu 1.36 1.36 -1.81", "Cl 1.36 4.11 1.70", "Cl 1.36 -1.40 1.70", "Cl 4.11 1.35 1.70", "Cl -1.40 1.35 1.70", "Cu 1.36 -1.19 -1.80", "Cu -1.19 1.35 -1.80", "Cu 3.90 1.36 -1.80", "Cu 1.36 3.90 -1.80"]}}, "as_the_other_functionals_relaxed_it": {"rev-vdW-DF2": {"lattice_longer_by_percent": 1.3, "bond_from_its_O_to_Cu_ang": 1.96}, "vdW-DF2": {"lattice_longer_by_percent": 5.4, "bond_from_its_O_to_Cu_ang": 2.03}, "RPBE": {"lattice_longer_by_percent": 3.2, "bond_from_its_O_to_Cu_ang": 1.98}}, "orbital_levels_from_the_vacuum_eV": {"about": "An empty level within 1.2 eV of the vacuum is left out.", "r²SCAN+rVV10": {"free_adsorbate": {"highest_filled": -7.89, "lowest_empty": -5.43}}}, "runs_below": "They are those on the slab with its adsorbate, and any that ran out of memory. The references' had like inputs, and are left out with their warnings. The first steps were stopped after six on purpose, which the DFT code can call a failure.", "run_times": ["relaxations with a learned potential, and not DFT (73 atoms): 5 s on one shared H100.", "search for poses with the learned potential PET-MAD-S 1.6.0 and D3 (73 atoms): 374 s on 16 vCPUs (AMD EPYC).", "r²SCAN+rVV10 first steps from several poses in the DFT code, 2 runs (73 atoms): 862 to 1,627 s each on 8 vCPUs (AMD EPYC).", "r²SCAN+rVV10 forces at displaced structures, for vibrations, in the DFT code (73 atoms): 3,302 s on 8 vCPUs (AMD EPYC).", "r²SCAN+rVV10 single point (73 atoms): 635 s on 32 vCPUs (AMD EPYC).", "rev-vdW-DF2 relaxation (73 atoms): 130 s on 8 vCPUs (AMD EPYC).", "rev-vdW-DF2 single point (73 atoms): 88 s on 16 vCPUs (AMD EPYC).", "vdW-DF2 relaxation (73 atoms): 223 s on 8 vCPUs (Intel Xeon).", "vdW-DF2 single point (73 atoms): 124 s on 16 vCPUs (AMD EPYC).", "RPBE relaxation (73 atoms): 132 s on 8 vCPUs (AMD EPYC).", "RPBE single point (73 atoms): 77 s on 16 vCPUs (AMD EPYC)."]}